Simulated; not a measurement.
{"formula": "YbAl2", "space_group": "Fd-3m", "property": "optical response and colour of a metal", "method": {"name": "r²SCAN", "program": "dft", "known_error": "In our tests on 21 metals, its reflectance near 633 nm missed the measured one by 4 percentage points in the median, but by 19 to 28 in copper, TiN and AuAl₂, and in an earlier test by 38 in VN."}, "notes": ["The spectrum is that of independent particles, without local fields or spin–orbit coupling. The free electrons' damping isn't calculated, but taken as 0.1 eV. The transitions between bands are smeared by 0.1 eV, and their lifetimes, which would smooth peaks and dips, are left out.", "A reflectance is a flat surface's at normal incidence, and the colour is that of its mirror reflection in daylight. They and ε are means over polarisations. The film is free-standing and has that mean ε, and the sunlight is AM1.5G. The sphere is far smaller than the wavelength, and a value for a range is a mean over photon energy. The dip is the lowest clear local minimum from 390 to 750 nm, and its place is only rough.", "Correlation, which makes the electrons of a narrow f band heavier, is left out, so the real plasma energies are probably lower. r²SCAN misplaces the f levels of Yb, so the transitions from or to them are unreliable.", "The lowest plasmon is taken as the first energy at which ε₁ rises through zero with an ε₂ under 2, or under 5 if that zero is sharp. The strongest peak of energy loss can lie far higher. Over 8 eV ε₁ often grazes zero, so the plasmon can be many eV wide, and another zero could have counted. Its energy hasn't been tested against measurement.", "The remaining notes are on the crystal's structure and ground state.", "r²SCAN binds trivalent Yb too weakly, by about 0.6 eV for each Yb atom beyond its usual error, and divalent YbCl₂ by 0.4, in our tests against measurement. It also puts Yb's filled 4f levels too high, which narrows the gap of a compound of divalent Yb or closes it."], "caution": "The crystal's structure or ground state is in some doubt; see the notes after the results.", "values": {"unscreened_plasma_energy_of_free_electrons_eV": 4.35, "lowest_plasmon_eV": 14.24, "interband_onset_eV": null, "reflectance_percent": {"450 nm": 63, "550 nm": 55, "633 nm": 55, "650 nm": 55}, "permittivity_at_633_nm": {"ε1": -1.3, "ε2": 20}, "dip_in_reflectance": {"wavelength_nm": 580, "reflectance_percent": 53}, "interband_ε2": {"0.5 eV": 96, "0.75 eV": 94, "1 eV": 34, "1.25 eV": 22, "1.5 eV": 21, "2 eV": 20, "3 eV": 14, "5 eV": 5.9}, "plasmonic_quality_−ε1/ε2_at_633_nm": 0.07, "colour_CIELAB": {"L*": 80, "a*": 0, "b*": -6, "C*": 6}, "sunlight_absorbed_by_an_opaque_piece_percent": 35, "daylight_through_a_10_nm_film_percent": 20, "absorption_of_a_small_sphere_in_water_um2_per_um3": {"400 to 700 nm": 13, "700 to 1350 nm": 5.3}, "mean_interband_ε2_from_800_to_2500_nm": 52}, "structure": {"origin_choice": 2, "cell": {"a": 7.826}, "sites": [["Yb", "8a", 0.125, 0.125, 0.125], ["Al", "16d", 0.5, 0.5, 0.5]], "relaxed_in": "r²SCAN", "starting_structure": "a calculated one from the Materials Project"}, "ground_state": {"method": "r²SCAN", "program": "dft", "energy_above_hull_meV_per_atom": 0, "magnetic_order": "none"}, "notes_on_the_results": {"notes": ["The mean ε₁ first rises through zero at 2.09 eV, but with an ε₂ of 20 that is too damped to count as a plasmon. The lowest zero that is sharp, or has little loss, is the plasmon at 14.24 eV.", "Up to 8 eV, the mean ε₂ of the transitions between bands has local peaks of 113 at 0.6 eV and 25 at 2.4 eV. It is already over 1 at 0.3 eV, the lowest energy that is looked at, so no onset is given. A clear window, in which it stays under 1 just above the plasmon, is looked for only where the plasmon lies under 5 eV.", "The absorption of a small sphere of it in water has no strong, clear peak between 0.5 and 5 eV, but rises to 65 μm² per μm³ by 5 eV. The sphere's plasmon needs ε₁ near −3.5 and a small ε₂.", "The remaining notes are on the crystal's structure and ground state.", "Learned potentials relaxed some other structures of this formula and put them higher, and DFT didn't calculate them, so one may still be lower.", "Spin–orbit coupling takes the ground state's density of states at the Fermi level from 0.82 to 1.61 per eV per atom. So large a change may come from a sharp peak, and is then unreliable."]}, "run_times": {"this_property": ["r²SCAN single point with independent-particle optics (6 atoms, 8×8×8 k-mesh, 45 empty bands): 58 s on 4 vCPUs (AMD EPYC)."]}}